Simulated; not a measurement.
{"formula": "GaOF", "space_group": "Pmmn", "property": "one free layer's structure and bands, and the energy to peel it off the crystal", "method": {"name": "r²SCAN+rVV10, with HSE06 for the gap that is marked so", "program": "dft", "known_error": "In our tests its exfoliation energies lay within the wide scatter of measurements for three crystals and 35% under the one measurement for a fourth, the gaps of 11 monolayers were on average a fifth narrower than tunnelling spectra give on a substrate (which itself narrows them), and the ionisation energies of three dichalcogenides were within 0.15 eV of the usual values on a substrate, so that with the narrow gaps their affinities came out 0.4 to 0.6 eV too large, while wide-gap BN's ionisation energy was 1.5 eV too small. Those tests were all without HSE06."}, "notes": ["The layer's values leave out spin–orbit coupling.", "The shortest contact between the crystal's layers is F–F.", "The layer was relaxed with about 14 Å of vacuum between its images, keeping its symmetry, and wasn't tested for distortions or unstable vibrations. Its cell is converged to about 0.3% by its stress, with any steps made between relaxations in fixed cells.", "The space group and the ground state are the bulk crystal's, as are the sizes of the errors in the later notes, though their warnings about the method hold for the layer too.", "The remaining notes are on the crystal's structure and ground state.", "The gap in r²SCAN+rVV10 is typically 20 to 30% too narrow, by our tests."], "caution": "Some of these results are doubtful; see the notes after them.", "values": {"exfoliation_energy_meV_per_Å2": 24.9, "exfoliation_energy_meV_per_atom": 47, "layer_band_gap_eV": 4.41, "layer_gap_is_direct": true, "layer_valence_top_at": "Γ", "layer_conduction_bottom_at": "Γ", "layer_band_gap_hse06_eV": 5.52, "layer_ionisation_energy_eV": 8.52, "layer_electron_affinity_eV": 4.11, "layer_magnetic_order": "none", "layer_thickness_between_outermost_nuclei_Å": 4.21, "layer_strain_when_freed_percent": {"least": -0.7, "greatest": 0.3}, "layer_spacing_in_the_crystal_Å": 5.65, "shortest_contact_between_layers_Å": 2.8}, "structure": {"free_layer": {"layer_group_in_its_standard_setting": "pmmn", "cell": {"a": 2.969, "b": 3.777, "gamma": 90.0}, "columns": ["element", "x", "y", "height_Å"], "atoms": [["Ga", 0.75, 0.75, -0.889], ["Ga", 0.25, 0.25, 0.889], ["O", 0.75, 0.25, -0.502], ["O", 0.25, 0.75, 0.502], ["F", 0.25, 0.75, -2.107], ["F", 0.75, 0.25, 2.107]], "relaxed_in": "r²SCAN+rVV10"}, "bulk_crystal": {"origin_choice": 2, "cell": {"a": 2.99, "b": 3.767, "c": 5.652}, "sites": [["Ga", "2a", 0.25, 0.25, 0.1579], ["O", "2b", 0.25, 0.75, 0.0873], ["F", "2b", 0.25, 0.75, 0.6277]], "relaxed_in": "r²SCAN+rVV10", "starting_structure": "a calculated one from the Open Quantum Materials Database"}}, "ground_state": {"method": "r²SCAN+rVV10", "program": "dft", "energy_above_hull_meV_per_atom": 64, "magnetic_order": "none"}, "notes_on_the_results": {"notes": ["Where the edges lie is less sure than the gap, since other valleys may come close.", "In HSE06, by the DFT code, at the same positions and without spin–orbit coupling, the layer's gap is 5.52 eV, direct or nearly so. The crystal's gap in HSE06 is 5.08 eV.", "The remaining notes are on the crystal's structure and ground state.", "Another structure of this formula, one from OQMD in space group P4_12_12, lies 48 meV per atom below the crystal."]}, "run_times": {"this_property": ["r²SCAN+rVV10 single point, 5 runs (6 atoms): from 4 s (240 k-points) to 5 s (48 k-points, cell with vacuum) on 4 vCPUs (AMD EPYC), summing to 22 s.", "r²SCAN+rVV10 relaxation in a fixed cell, 4 runs (6 atoms, 48 k-points, cell with vacuum): from 6 s (4 steps) to 7 s (5 steps) on 4 vCPUs (AMD EPYC), summing to 27 s.", "r²SCAN+rVV10 single point with band energies, 2 runs (6 atoms, 48 k-points, cell with vacuum): 4 s (bands at 8 k-points) and 8 s (bands at 84 k-points) on 4 vCPUs (AMD EPYC).", "HSE06 single point with band energies, 2 runs (6 atoms): 7 s (35 k-points, bands at 2 k-points, cell with vacuum) and 8 s (108 k-points, bands at 1 k-point) on 16 vCPUs (AMD EPYC).", "Together these used 8.1 vCPU-minutes."]}}